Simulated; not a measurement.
{"formula": "Rb3CaMn2Cl9", "space_group": "P-3m1", "property": "Bader charges", "method": {"name": "r²SCAN+U+rVV10 (U = 1.7 eV on Mn), with Bader's analysis of the density", "program": "our DFT code", "known_error": "In our tests on over 100 crystals, our DFT code's and VASP's mean charges of an element differed by 0.01 e in the median, and by about 0.3 e at most, in perchlorates, where our DFT code's match a calculation with all the electrons."}, "notes": ["A Bader charge is not an oxidation state: in a salt it's usually smaller, and in an alloy it also counts how the atoms share the space.", "Our own script averages the atoms' charges, and gives any maximum of the density on a bond between two like atoms of a non-metal or metalloid to those atoms.", "The remaining notes are on the crystal's structure and ground state.", "In our tests on five chlorides and bromides, the gap in r²SCAN with a U was up to 1.5 eV too narrow.", "r²SCAN+U+rVV10 can choose the wrong magnetic order, or give one to a crystal that really has none."], "structure": {"cell": {"a": 7.247, "c": 8.896}, "sites": [["Rb", "1a", 0, 0, 0], ["Rb", "2d", "1/3", "2/3", 0.3282], ["Ca", "1b", 0, 0, 0.5], ["Mn", "2d", "1/3", "2/3", 0.8398], ["Cl", "3e", 0.5, 0, 0], ["Cl", "6i", 0.1717, 0.8283, 0.6749]], "relaxed_in": "r²SCAN+U+rVV10 (U = 1.7 eV on Mn)", "starting_structure": "a calculated one from the Alexandria database"}, "values": {"mean_charges_e": {"Rb": 0.89, "Ca": 1.57, "Mn": 1.47, "Cl": -0.8}, "mean_basin_volumes_Å3": {"Rb": 28.9, "Ca": 12.4, "Mn": 11.0, "Cl": 31.5}}, "ground_state": {"method": "r²SCAN+U+rVV10", "program": "our DFT code", "energy_above_hull_meV_per_atom": 7, "magnetic_order": "antiferromagnetic"}, "run_times": {"this_property": ["Our DFT code, r²SCAN+U+rVV10 single point with Bader charges (15 atoms, 5×5×5 k-mesh, spin-polarised): 52 s on 16 vCPUs (Intel Xeon)."]}}